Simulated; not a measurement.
{"formula": "CaTe3O8", "space_group": "C2/c", "property": "pair of antisites", "of": {"defect": "Ca and Te on each other's sites", "charge": 0}, "method": {"name": "r²SCAN supercell, relaxed in a fixed cell", "program": "dft", "known_error": "It wasn't checked against measurement; in our tests larger cells changed it by up to 0.52 eV, and may change it by more where the two atoms aren't neighbours or leave their sites."}, "notes": ["Two nearby atoms of unlike elements, from among Ca and Te, were exchanged in a supercell of 72 atoms that repeats every 10.0 Å, and all atoms were relaxed in the fixed cell.", "Only the neutral defect was calculated, though in a crystal with a gap a charged one may cost less.", "An element's sites are numbered in the order in which the structure lists them.", "The values leave out spin–orbit coupling.", "The remaining notes are on the crystal's structure and ground state.", "The gap in r²SCAN is typically 20 to 30% too narrow, by our tests."], "values": {"energy_to_exchange_two_nearby_atoms_eV": 1.49}, "structure": {"cell": {"a": 12.58, "b": 5.693, "c": 10.031, "beta": 115.74}, "sites": [["Ca", "4e", 0, 0.4382, 0.25], ["Te", "4a", 0, 0, 0], ["Te", "8f", 0.2161, 0.0881, 0.858], ["O", "8f", 0.0804, 0.2181, 0.6619], ["O", "8f", 0.0989, 0.2415, 0.118], ["O", "8f", 0.1047, 0.0917, 0.4078], ["O", "8f", 0.1842, 0.3954, 0.9104]], "relaxed_in": "r²SCAN", "starting_structure": "a measured one from the Crystallography Open Database"}, "ground_state": {"method": "r²SCAN", "program": "dft", "energy_above_hull_meV_per_atom": 0, "magnetic_order": "none"}, "notes_on_the_results": {"notes": ["The cheapest pair is Ca–Te2 (3.64 Å), whose exchange takes 1.49 eV.", "The mean distance to the atoms that were nearest to each site goes from 2.47 to 2.48 Å with Te on Ca's site (8 O, which end at 1.90 to 3.06 Å) and from 2.02 to 2.39 Å with Ca on Te2's site (4 O, which end at 2.26 to 2.52 Å). Those atoms are each site's nearest before the swap, and needn't be so afterwards. The distances that shorten by 0.4 Å or more, to under 3.6 Å, are 1 O–Te from 2.37 to 1.90 Å, 2 O–Te from 2.53 to 1.99 Å, 1 Ca–O from 3.39 to 2.74 Å and 1 Ca–O from 3.60 to 3.17 Å.", "The crystal's gap in r²SCAN is 2.92 eV, and the swap leaves no level deep in it, and no free electrons or holes.", "A learned potential (PET-OMat) gave DFT its first guesses, and found no other low minimum by pushing the atoms around this pair, leaving aside any in which it goes back. Also relaxed: Ca–Te2 (4.09 Å), 0.18 eV higher; Ca–Te2 (3.87 Å), 0.52 eV higher. Further pairs were relaxed only with that potential, which puts Ca–Te2 (4.16 Å), Ca–Te1 (3.54 Å) and Ca–Te1 (4.06 Å) higher, though it can misrank them.", "The remaining notes are on the crystal's structure and ground state.", "An estimate puts this formula's other structure higher. It rests on a stored DFT result in the DFT code's r²SCAN+rVV10, shifted by a fit to the scale of the DFT code's r²SCAN. Only the shift depends on a structure that a learned potential relaxed."]}, "run_times": {"this_property": ["The learned potential PET-OMat, relaxations of a supercell with an antisite pair (72 atoms, 6 defect positions): 81 s on 16 vCPUs (AMD EPYC).", "r²SCAN relaxation in a fixed cell, 4 runs (72 atoms, 9 k-points): from 38 s to 52 s (both of those: 7 steps) on 16 vCPUs, summing to 3.0 min.", "r²SCAN single point, 8 runs: from 8 s (24 atoms, 81 k-points) to 2.0 min (72 atoms, 9 k-points, spin-polarised) on 16 vCPUs, summing to 6.3 min.", "r²SCAN single point (24 atoms, 27 k-points): 21 s on 4 vCPUs (AMD EPYC).", "Together these used 2.9 vCPU-hours.", "Its runs, timed or not, include those on the perfect crystal."]}}